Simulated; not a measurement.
{"series": "Impurities in place of O in the middle of the oxide, in a stack of monoclinic HfO₂(010) between Mo(110) electrodes with 5.6 more O per nm², by the element", "what_changes": "the element", "about": "These values are gathered from the members' own records, and the series may have further members that aren't given here. A pair of members is compared in the methods that have both. The methods disagree on it if two put it in opposite orders, each by more than any stated margin, and it's otherwise too close to tell if one is within that margin. Signs are counted likewise. A percentage is null where the mean size is within the margin. Agreement between methods doesn't show that they're right.", "quantities": [{"quantity": "the formation energy at the electrode's Fermi level, with atoms from their elements, in eV", "methods_and_checks": ["Plane-wave PAW DFT, with waves that fade out about a cutoff of 510 eV and end at 561, a shifted 2×2×1 k-mesh and 0.2 eV of Gaussian smearing, extrapolated to none. The meta-GGA r²SCAN relaxed all the atoms, and so did the screened hybrid HSE06 for a defect that was put over 3.5 Å into the oxide. The other values, with the meta-GGA LAK's and the GGA PBEsol's, are single points on r²SCAN's structures. Each functional's last run had a search for lower electronic states, and a free spin unless a note says otherwise. A hybrid gives the oxide the widest gap of these, and is the least suited to the metal. Against 10 measured barriers for electrons, in stacks with stoichiometric interfaces, HSE06 was 1.34 eV off on average (42% of their size), mostly too low. That failed our check, as it did no better between like cases than predicting no change. Against 8 measured barriers for electrons, in stacks with oxidised interfaces, HSE06 was 0.80 eV off on average (25% of their size), mostly too low. That failed our check, as it did no better between like cases than predicting no change. A defect's shift of the barrier had the measured sign in 9 of 9 cases in HSE06, as a median over sites, though 7 of those medians were under 0.1 eV. No formation energy or size of a shift was checked. The cell is neutral, so any charge on the defect comes from the electrodes, whose Fermi level sets it. Every value is for this cell's 9.4 × 10¹³ defects per cm², with no correction to a lone defect. Inside the oxide that density favours smaller charges, lowers a positive defect's levels and raises a negative one's. No value has vibrations or temperature. The site lies 9.8 Å from the electrode's outer plane at interface 1, in the monoclinic HfO₂, where O154 had three Hf."], "members": [{"member": "C", "note": "Its charge state is −2 in HSE06, LAK and r²SCAN. In HSE06 the bonding also changed over 5 Å from the defect (Mo71–O77), which is particular to this model, and the bands' shifts include that dipole. By a continuum model that is good to about a factor of two, with a charge of −2 its periodic copies raise the formation energy by roughly 0.3 eV, against a lone defect's between the same electrodes.", "HSE06": 8.31, "LAK": 8.6, "r²SCAN": 8.28}, {"member": "Cl", "note": "Its charge state is +1 in HSE06, LAK and r²SCAN.", "HSE06": 5.09, "LAK": 5.44, "r²SCAN": 5.1}, {"member": "H", "note": "Its charge state is +1 in HSE06, LAK and r²SCAN.", "HSE06": 5.1, "LAK": 5.27, "r²SCAN": 5.31}, {"member": "N", "note": "Its charge state is −1 in HSE06, LAK and r²SCAN.", "HSE06": 3.73, "LAK": 3.84, "r²SCAN": 3.69}], "agreement": {"margin": 0.05, "all methods": {"on_each_member's_sign": {"agree": 4, "disagree": 0}, "on_each_pair's_order": {"agree": 5, "disagree": 1}}, "LAK against HSE06": {"on_each_member's_sign": {"agree": 4, "disagree": 0}, "on_each_pair's_order": {"agree": 5, "disagree": 0, "too_close_to_tell": 1}, "mean_difference": 0.23, "mean_absolute_difference_as_percent_of_the_mean_size": 4.1, "mean_absolute_difference_in_changes_between_members_as_percent_of_their_mean_size": 6.1}, "r²SCAN against HSE06": {"on_each_member's_sign": {"agree": 4, "disagree": 0}, "on_each_pair's_order": {"agree": 5, "disagree": 0, "too_close_to_tell": 1}, "mean_difference": 0.0375, "mean_absolute_difference_as_percent_of_the_mean_size": 1.3, "mean_absolute_difference_in_changes_between_members_as_percent_of_their_mean_size": 5.7}}}]}